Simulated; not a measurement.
{"film": "amorphous In–Zn oxide (In:Zn = 1:3)", "defect": "an oxygen vacancy", "method": "Plane-wave PAW DFT in VASP 6.6.1, with the potentials In_d, Ga_d_GW, Zn, O and H, at 450 eV, in a periodic amorphous cell of about 72 metal atoms, made self-consistent at the one k-point (¼, ¼, ¼). Each run begins with a rough one in PBEsol, which in a charged cell gives a BRMIX warning, as it starts from neutral atoms. Every run is a single point at a structure that r²SCAN relaxed in our DFT code, in a cell that a learned potential had quenched. A defect's structure is a minimum from a search about one site. It needn't be the lowest there, nor its charge the stable one. The cell has one defect for about 100 O, and a uniform background cancels any charge. Its O are matched to the perfect film's by the least movement, which also names any vacant site, and a distance from the defect is from the nearest of that site and its H. r²SCAN and LAK are meta-GGAs, and HSE06 is a screened hybrid. A quadrupole coupling, as NMR sees it, is C_Q = eQV_zz/h, where V_zz is the largest principal value in size of the electric field gradient at the nucleus, with the atoms at rest and no spin. η is that tensor's asymmetry, from 0 to 1, and near 1 the sign of C_Q means little. Q is 2.85783 for ²H, −25.58 for ¹⁷O, 772 for ¹¹⁵In, 107 for ⁷¹Ga and 122 for ⁶⁷Zn, in mb (Pyykkö, Mol. Phys. 116, 1328, 2018), the last good to 8%. The cores are frozen, so their polarisation is left out. The atoms described are any H, any hydroxyl's O, the nearest metal to any H on metal and, where electrons are trapped, the nearby metal or pair of metals whose spheres gain most s electrons in r²SCAN. Beside an H, those must also match the metals that hold the electrons in our DFT code. If that leaves no O or no metal, the most changed one is added, which is that within 4 Å whose 1s level the defect moves most, up or down. In, Ga and Zn count as bonded to O within 2.65, 2.35 and 2.5 Å, and to H within 2.45, 2.2 and 2.25, and H to O within 1.3.", "film's_making": "The film is modelled by 7 cubic, periodic and stoichiometric cells of 153 atoms, with no surface and no hydrogen of their own. A learned potential cooled each from a melt, at 30 K/ps from 1,900 to 700 K, at no pressure. Most compositions were cooled more slowly, but those like this one then tend to crystallise. 3 more of this film's cells were dropped for beginning to crystallise. r²SCAN relaxed the cells to zero pressure, though a cube keeps a shear stress of about 1 GPa, and aged them: it put a vacancy (neutral, and +2) or a proton at each O, or a hydride beside each metal atom, relaxed, undid that and relaxed again, and kept any form that was over 0.04 eV lower with no O–O or metal–metal bond. A wider search can still find lower ones. A sputtered or ALD film isn't made so, and its structure may differ.", "known_errors": "Against PySCF's r²SCAN with all electrons in 11 small molecules, the gradients at In, Ga and Zn were on average 10 to 12% too small with the usual potentials, and 2 to 4% with semicore ones, which free the next s and p shells. With either they were about 4% too small at O, and 3% too large at H. In four cells of amorphous InGaZnO₄, semicore potentials raised In's by 10%, Ga's by 9% and Zn's by 4%. No value here is corrected for that. In five defects' cells with the usual potentials, a cutoff of 600 eV or four k-points moved an element's in r²SCAN by under 1% on average. No larger cell was tried, and no second code has repeated a film.", "lab_check": "Against seven measured couplings of Zn, Ga and O in crystalline oxides and hydroxides, r²SCAN's median miss was 20%, which misses our bar of 15%, LAK's 20% and HSE06's 18%. r²SCAN's were 20 to 26% too small at three Ga, 43% at the one Zn, and up to 17% too large at three O. With semicore potentials, which we tried afterwards, its median miss was 18%. We found none at In or H, or in a film.", "series": "Quadrupole couplings: oxygen vacancies in amorphous In–Zn oxide (In:Zn = 1:3)", "cell": {"name": "cell 5, site 138", "atoms_with_no_defect": "In18 Zn54 O81", "side_Å": 12.4, "film's_density_g/cm³": 6.03}, "charge": "0", "metals_about_the_vacant_site_in_the_perfect_film": "In3Zn", "atoms_within_4_Å_of_the_defect_or_described_below,_by_their_numbers_in_this_cell,_xyz_in_Å": "the vacant site: 0.00 0.00 0.00; In 1: -1.61 -0.06 -0.78; O 147: 0.95 0.17 1.75; In 10: 1.05 0.52 -1.67; Zn 55: 1.14 -1.78 1.39; In 12: -0.16 1.97 1.77; O 101: 0.34 -2.40 -1.16; O 73: -0.41 1.97 -2.29; O 142: 2.61 1.59 -0.72; O 91: -2.07 1.04 2.14; O 74: 2.71 -0.84 -1.98; O 139: -3.33 -0.98 0.21; O 123: -2.17 -1.40 -2.36; In 6: 2.89 1.17 1.65; O 104: -1.16 3.33 0.59; O 109: -3.07 1.59 -1.06; O 85: 2.66 -2.63 0.66; O 77: 1.79 2.99 1.61; In 16: -0.27 -2.09 -3.22; O 116: -1.36 -3.35 1.39; Zn 64: 0.95 -0.27 3.76; O 106: 0.60 -0.19 -3.85; O 148: 0.55 -2.14 3.26; Zn 69: -0.51 -3.91 -0.38", "about_this_form": ["In r²SCAN this form's highest filled level lies over the conduction edge or within 0.3 eV of it, so in a larger cell the band may take its electrons."], "nuclei": [{"nucleus": "¹⁷O of atom 147", "is": "the most changed O within 4 Å", "neighbours_(and_how_many_O_each_metal_has)": "Zn at 1.99 Å (3 O), Zn at 2.06 Å (4 O), In at 2.12 Å (5 O), In at 2.19 Å (6 O)", "from_the_defect_Å": 2.0, "in_the_perfect_film": "Zn at 1.92 Å (4 O), Zn at 1.98 Å (4 O), In at 2.05 Å (6 O), In at 2.10 Å (5 O)", "moved_from_there_Å": 0.48, "in_the_perfect_film_in_r²SCAN": {"C_Q_MHz": 1.97, "η": 0.52}, "C_Q_MHz": {"r²SCAN": -3.1, "LAK": -2.99, "HSE06": -3.23}, "η": {"r²SCAN": 0.58, "LAK": 0.62, "HSE06": 0.6}}, {"nucleus": "¹¹⁵In of atom 1", "is": "a metal with a share of the trapped electrons", "neighbours": "O at 2.14, 2.19 and 2.22 Å; nearest metal In at 2.86 Å", "from_the_defect_Å": 1.79, "in_the_perfect_film": "O at 2.08, 2.08, 2.14, 2.17 and 2.24 Å; nearest metal In at 3.06 Å", "moved_from_there_Å": 0.32, "s_electrons_gained_in_r²SCAN": 0.16, "in_the_perfect_film_in_r²SCAN": {"C_Q_MHz": -135, "η": 0.95}, "C_Q_MHz": {"r²SCAN": -282, "LAK": -298, "HSE06": -309}, "η": {"r²SCAN": 0.66, "LAK": 0.6, "HSE06": 0.62}}, {"nucleus": "¹¹⁵In of atom 10", "is": "a metal with a share of the trapped electrons", "neighbours": "O at 2.12, 2.15, 2.17 and 2.33 Å; nearest metal In at 2.86 Å", "from_the_defect_Å": 2.04, "in_the_perfect_film": "O at 2.08, 2.11, 2.13, 2.19 and 2.22 Å; nearest metal In at 3.06 Å", "moved_from_there_Å": 0.19, "s_electrons_gained_in_r²SCAN": 0.06, "in_the_perfect_film_in_r²SCAN": {"C_Q_MHz": -154, "η": 0.32}, "C_Q_MHz": {"r²SCAN": -260, "LAK": -253, "HSE06": -270}, "η": {"r²SCAN": 0.79, "LAK": 0.73, "HSE06": 0.74}}], "other_atoms_within_4_Å": {"columns": "the atom (and its neighbours), its distance from the defect in Å, C_Q in MHz in the perfect film in r²SCAN, the same here in r²SCAN, LAK and HSE06, and η here in r²SCAN", "rows": ["Zn 55 (3 O, was 4 O) 2.53 -24.6 33.1 33.8 33.8 0.84", "In 12 (5 O, was 6 O) 2.66 -348 213 212 226 0.75", "O 101 (In2Zn) 2.69 -3.05 -2.64 -2.55 -2.80 0.48", "O 73 (InZn2, was In2Zn2) 3.05 -2.71 -4.29 -3.98 -4.57 0.89", "O 142 (In3Zn, was In2Zn2) 3.14 -2.71 2.32 2.12 2.43 0.86", "O 91 (In2Zn2) 3.15 2.43 2.62 2.45 2.68 0.32", "O 74 (In3) 3.46 4.33 4.65 4.28 4.94 0.21", "O 139 (In2Zn2) 3.47 2.49 2.36 2.26 2.46 0.82", "O 123 (In2Zn2) 3.50 -2.11 -1.60 -1.52 -1.56 0.64", "In 6 (6 O, was 5 O) 3.53 177 -215 -214 -227 0.66", "O 104 (In2Zn) 3.57 4.67 4.89 4.52 5.15 0.18", "O 109 (In3Zn) 3.62 -2.05 -1.73 -1.65 -1.86 0.32", "O 85 (InZn3) 3.80 2.81 3.72 3.56 3.82 0.79", "O 77 (In2Zn2) 3.84 -1.56 1.69 1.61 1.83 0.71", "In 16 (5 O) 3.85 294 248 245 260 0.67", "O 116 (InZn3) 3.88 2.48 2.29 2.15 2.36 0.84", "Zn 64 (4 O) 3.89 29.0 26.8 27.3 27.2 0.37", "O 106 (In2Zn2) 3.90 2.38 -2.72 -2.58 2.78 0.96", "O 148 (Zn4) 3.94 -2.72 2.29 2.12 2.39 0.89", "Zn 69 (4 O) 3.96 -22.3 22.9 23.3 23.4 0.91"]}, "run_times": ["r²SCAN ground state, with core levels and field gradients, in VASP, 2 runs (152 to 153 atoms): 508 to 571 s each on 16 vCPUs (AMD EPYC).", "LAK ground state, with core levels and field gradients, in VASP (152 atoms): 709 s on 16 vCPUs (AMD EPYC).", "HSE06 ground state, with core levels and field gradients, in VASP (152 atoms): 2,232 s on 16 vCPUs (AMD EPYC)."]}